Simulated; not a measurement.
{"formula": "In2TeSe", "space_group": "P-6m2", "property": "second-order optical susceptibility", "method": {"name": "r²SCAN perturbation theory to third order, for the electrons at low frequency with the ions held, on the structure from r²SCAN+rVV10", "program": "The DFT code, with our own scripts for the figures over directions", "known_error": "The error of these figures isn't known, since our tests against measurement counted no such run."}, "notes": ["The response has local fields but no excitons, and keeps r²SCAN's own gap, which is about 0.4 eV on its k-mesh, though a mesh can miss the band edges.", "A direction in square brackets is a lattice vector's.", "The values leave out spin–orbit coupling."], "caution": "Some of these results are doubtful; see the notes after them.", "structure": {"cell": {"a": 4.169, "c": 17.249}, "sites": [["In", "2g", 0, 0, 0.0803], ["In", "2h", "1/3", "2/3", 0.419], ["Te", "2i", "2/3", "1/3", 0.1647], ["Se", "2g", 0, 0, 0.3504]], "relaxed_in": "r²SCAN+rVV10", "starting_structure": "a calculated one, made by putting other elements into a structure from the Materials Project or the Crystallography Open Database and relaxing it with the learned potential PET-OMat"}, "values": {"powder_d_pm_per_V": null, "largest_d_with_pump_and_harmonic_polarised_alike_pm_per_V": null}, "ground_state": {"method": "r²SCAN+rVV10", "program": "dft", "energy_above_hull_meV_per_atom": 19, "magnetic_order": "none"}, "notes_on_the_results": {"notes": ["This run failed a check, so its figures are only in these notes, as calculated, and aren't given as values. In r²SCAN+rVV10 the least direct gap is only 0.40 eV, under our limit of 0.7 eV, below which a response of third order depends strongly on the gap, and may not be converged.", "d = χ⁽²⁾/2 in pm/V, with x along a and z along c: d₂₂ = −71.5, and symmetry gives the rest.", "Kurtz and Perry's root mean square over orientations, as for a powder, is 49.4 pm/V. With the pump and its harmonic polarised alike, d reaches 71.5 pm/V, along [1 −1 0].", "The electrons' refractive index at low frequency is 2.888 for light polarised across c and 2.937 along it. Miller's ratio, the powder's d over the cube of the mean susceptibility of 7.44, is 0.120 pm/V. The run bounds its own numerical error at 0.12 pm/V in an entry of d.", "The remaining notes are on the crystal's structure and ground state.", "In r²SCAN+rVV10, a gap as narrow as this crystal's is often half the real one, or less."]}, "run_times": {"this_property": ["r²SCAN DFPT Raman tensors and χ⁽²⁾ with their ground state (8 atoms, 72 k-points, 605-point k-mesh for the density and further k-points of its own for the field's response): 8.0 min on 16 vCPUs (AMD EPYC)."]}}